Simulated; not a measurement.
{"formula": "C11H11F3N2O4S", "space_group": "P-1", "property": "band gap", "method": {"name": "HSE06, without phonons or spin–orbit coupling, but for the values that name the coupling", "program": "dft", "known_error": ""}, "notes": ["HSE06's band edges were sought on its k-mesh, at points where the ground state's bands lie at or near their edges, and where its own levels pointed to a narrower gap. So a place that symmetry doesn't fix is usually taken from those bands, and is only rough.", "Coordinates of k are in the reciprocal axes of the conventional cell."], "caution": "The crystal's structure or ground state is in some doubt; see the notes after the results.", "structure": {"cell": {"a": 5.932, "b": 10.158, "c": 11.248, "alpha": 75.42, "beta": 86.46, "gamma": 91.06}, "sites": [["C", "2i", -0.0022, 0.1555, 0.311], ["C", "2i", 0.0697, 0.9824, 0.6531], ["C", "2i", 0.0653, 0.9213, 0.3105], ["C", "2i", 0.1425, 0.8471, 0.994], ["C", "2i", 0.1959, 0.1971, 0.2396], ["C", "2i", 0.2644, 0.9642, 0.2389], ["C", "2i", 0.3085, 0.9367, 0.9255], ["C", "2i", 0.3523, 0.1495, 0.5561], ["C", "2i", 0.3547, 0.4755, 0.6642], ["C", "2i", 0.3334, 0.1017, 0.2024], ["C", "2i", 0.4587, 0.8582, 0.8738], ["H", "2i", -0.0043, 0.8611, 0.0501], ["H", "2i", 0.0164, 0.8143, 0.3367], ["H", "2i", 0.11, 0.7713, 0.661], ["H", "2i", 0.1043, 0.6323, 0.026], ["H", "2i", 0.2416, 0.2168, 0.496], ["H", "2i", 0.2417, 0.3049, 0.2124], ["H", "2i", 0.3232, 0.0449, 0.9149], ["H", "2i", 0.3686, 0.1831, 0.6401], ["H", "2i", 0.3674, 0.8888, 0.2109], ["H", "2i", 0.443, 0.64, 0.896], ["H", "2i", 0.517, 0.1489, 0.5086], ["O", "2i", 0.119, 0.4752, 0.8689], ["O", "2i", 0.2676, 0.012, 0.5853], ["O", "2i", 0.3372, 0.2739, 0.8606], ["O", "2i", 0.5297, 0.4882, 0.8655], ["N", "2i", 0.1885, 0.7223, 0.9834], ["N", "2i", 0.3778, 0.7286, 0.9106], ["S", "2i", 0.3312, 0.4207, 0.8337], ["F", "2i", 0.1753, 0.4325, 0.6163], ["F", "2i", 0.3713, 0.6115, 0.626], ["F", "2i", 0.4595, 0.5747, 0.379]], "relaxed_in": "r²SCAN+rVV10", "starting_structure": "a measured one from the Crystallography Open Database"}, "values": {"band_gap_eV": 3.84, "gap_type": "indirect, but nearly direct", "valence_top_at": "zone-boundary point k = (0, 0.5, 0)", "conduction_bottom_at": "near k = (0.19, 0.42, −0.06)", "least_direct_gap_eV": 3.85, "least_direct_gap_at": "zone-boundary point k = (0, 0.5, 0)", "band_gap_with_spin_orbit_eV": 3.84}, "ground_state": {"method": "r²SCAN+rVV10", "program": "dft", "energy_above_hull_meV_per_atom": 292, "band_gap_eV": 3.12, "magnetic_order": "none"}, "notes_on_the_results": {"notes": ["At their nearest, the two edges' k-points lie 0.21 Å⁻¹ apart.", "Spin–orbit coupling doesn't change the gap in r²SCAN on this structure, and so is taken not to change HSE06's.", "The remaining notes are on the crystal's structure and ground state.", "Its volume ends 10% smaller and its cell's a ends 6% shorter than in the measured structure from which it began. The calculation leaves out thermal and zero-point expansion."]}, "run_times": {"this_property": ["HSE06 single point with band energies (64 atoms, 12 k-points, bands at 5 k-points): 60 s on 32 vCPUs (Intel Xeon).", "r²SCAN single point, 2 runs (64 atoms): 6 s (16 k-points) and 29 s (72 k-points) on 16 vCPUs (AMD EPYC).", "r²SCAN single point with band energies, 2 runs (64 atoms, 16 k-points): 19 s (bands at 38 k-points) and 47 s (bands at 90 k-points) on 16 vCPUs.", "r²SCAN+SOC single point with band energies (64 atoms, 16 k-points, with a search for the band edges over many further k-points): 30 s on 16 vCPUs (AMD EPYC).", "Together these used 67 vCPU-minutes.", "Of these, the runs added for a study of the band edges with spin–orbit coupling (methods run: r²SCAN, r²SCAN+SOC) used 35 vCPU-minutes.", "A calculation may also rest on runs that weren't added for it."]}}